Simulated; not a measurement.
{"formula": "AlVSbO6", "space_group": "P4_2nm", "property": "magnetic ground state among collinear orders", "method": {"name": "r²SCAN+U (U = 1 eV on V)", "program": "dft", "known_error": "On oxides and halides with a U in our tests, it told rightly whether a magnet has a net moment or is an antiferromagnet in 158 of 184, missed measured ordered moments by 0.3 μB on average, and gave an order to 10 of 11 that really have none. Its competing phases and elements may have used one too. Put on one zero, their energies agreed within 0.13 meV per atom in nine of ten, but about one magnetic run in fifty ended in another state."}, "notes": ["The moments are spins alone, and a site's is that within a sphere whose radius is about 0.4 of its atom's shortest bond.", "The values with spin–orbit coupling rest on a further run, with no atom moved and the spins started along c. All the others leave it out.", "A U can give moments to a compound with one d electron that really has none, as it does the metal SrVO₃, and VO₂, whose ions really pair."], "caution": "Some of these results are doubtful; see the notes after them.", "structure": {"cell": {"a": 4.498, "c": 8.955}, "sites": [["Al", "2a", 0, 0, 0], ["V", "2a", 0, 0, 0.3317], ["Sb", "2a", 0, 0, 0.6652], ["O", "4c", 0.1896, 0.1896, 0.1627], ["O", "4c", 0.1985, 0.1985, 0.8369], ["O", "4c", 0.2003, 0.2003, 0.4958]], "relaxed_in": "r²SCAN+U (U = 1 eV on V)", "starting_structure": "a guess, made by putting other elements into another crystal's structure, and relaxing or resizing it with learned potentials"}, "values": {"magnetic_order": "antiferromagnetic", "kind_of_order_is_decided_in_this_method": true, "net_moment_μB_per_formula_unit": 0.0, "site_moments_μB": {"V": [0.82, -0.82]}, "with_spin_orbit": {"sizes_of_spin_moments_μB": {"V": 0.82}}, "without_it_on_the_same_k_points": {"sizes_of_spin_moments_μB": {"V": 0.82}}, "list_of_orders": [{"order": "the ground state's order (spins opposed in none of the V–V pairs at 4.50 Å and all at 5.49 Å)", "energy_meV_per_magnetic_atom": -6.3}, {"order": "spins opposed in all of the V–V pairs at 4.50 Å and half at 5.49 Å", "energy_meV_per_magnetic_atom": -5.0}, {"order": "spins opposed in none of the V–V pairs at 4.50 Å and half at 5.49 Å", "energy_meV_per_magnetic_atom": -3.2}, {"order": "spins opposed in half of the V–V pairs at 4.50 Å and half at 5.49 Å", "energy_meV_per_magnetic_atom": -3.1}, {"order": "parallel spins", "energy_meV_per_magnetic_atom": 0}]}, "ground_state": {"method": "r²SCAN+U", "program": "dft", "energy_above_hull_meV_per_atom": 0}, "notes_on_the_results": {"notes": ["By their coarse meshes of k-points, the list's energies can be several meV off.", "Spins are parallel out to 4.50 Å, and opposed in all of the V–V pairs at 5.49 Å and in none at 6.36 Å. The spins form alternating (001) layers, 4.5 Å apart.", "This is the lowest state found from eight collinear starts. The list's distances and energies, per V, are from rougher runs with fewer k-points, on the structure relaxed from parallel spins. With the full k-points, and relaxed only where that promised a gain, this state lies 6.3 meV per V below parallel spins. Relaxing this order promised next to no gain, so its structure is the one to which the parallel start relaxed. The list leaves out the state without moments, which lies at +783.", "The electrons with a U may settle in several states, and this is the lowest that a search found in this cell."]}}